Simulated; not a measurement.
{"title": "Hydrogen abstraction by a radical, on α-cristobalite SiO₂(101) with 4.9 single silanols per nm²: first Sn(NMe₂)₄ binds at O–H and loses NMe₂ as HNMe₂; and in this step the radical H takes a hydrogen from the grafted group's NMe₂", "sort": "hydrogen abstraction by a radical", "process": "Steps of this sort occur in a plasma's half-cycle of atomic layer deposition. These molecules and this surface are one of many combinations that were calculated for comparison, and need not be a working process.", "equation": "O–Sn(NMe₂)₃* + H → O–Sn(NMe₂)₂(NMeCH₂)* + H₂", "notation": "A star marks what is bound to the surface. The atoms before a grafted atom count the surface's hydrogens that its ligands have taken, and it may be bonded to more. NMe₂ is dimethylamido.", "surface": "α-cristobalite SiO₂(101) with 4.9 single silanols per nm², carrying the product of O–H* + Sn(NMe₂)₄ → O–Sn(NMe₂)₃* + HNMe₂. Its Sn atom is bonded to one O of the face's own", "molecules": ["Sn(NMe₂)₄, tetrakis(dimethylamido)tin (TDMASn)", "H, hydrogen atom"], "series": [{"series": "on α-cristobalite SiO₂(101) with 4.9 single silanols per nm²: first M(NMe₂)₄ binds at O–H and loses NMe₂ as HNMe₂; and in this step the radical H takes a hydrogen from the grafted group's NMe₂", "what_changes": "the central atom M", "here": "Sn"}, {"series": "on α-cristobalite SiO₂(101) with 4.9 single silanols per nm²: first SnL₄ binds at O–H and loses L as HL; and in this step the radical H takes a hydrogen from the grafted group's L", "what_changes": "the ligand L", "here": "NMe₂"}, {"series": "on α-cristobalite SiO₂(101) with 4.9 single silanols per nm²: first a precursor of Sn binds at O–H and loses NMe₂ as HNMe₂; and in this step the radical H takes a hydrogen from the grafted group's NMe₂", "what_changes": "the rest of the precursor", "here": "Sn(NMe₂)₄"}, {"series": "on α-cristobalite SiO₂(101) with 4.9 single silanols per nm²: first Sn(NMe₂)₄ binds at O–H and loses NMe₂ as HNMe₂; and in this step the radical R takes a hydrogen from the grafted group's NMe₂", "what_changes": "the radical R", "here": "H"}], "method": {"slab": "The slab was cut from the bulk crystal, with two sheets of tetrahedra. Its lowest layers are held at the bulk's places, and their cut bonds are capped with H. Its top was annealed with the learned potential PET-MAD-S 1.6, and r²SCAN+rVV10 then chose among several forms. The cell has r²SCAN+rVV10's own lattice constants. For this record DFT relaxed all but the 40 held atoms of the slab's 139 (SnSi₃₂C₆H₃₃N₃O₆₄), in a periodic cell of 12.86 by 12.86 Å at 99° (1.63 nm²) that is 27.5 Å high.", "dft": "Plane-wave PAW DFT in our DFT code, with a cutoff of 540 eV (around which the plane waves fade out), the Γ point alone, Gaussian smearing of 0.01 eV and a dipole correction. Each gas is one molecule in a box, at the same cutoff. Structures were converged on r²SCAN+rVV10's own forces, to 0.03 eV/Å unless a doubt says otherwise, by our optimiser, in which a learned potential only chooses the next point. Each energy is then a single point with a search for lower electronic states, magnetic ones included. The values in HSE06-D3(BJ), rev-vdW-DF2, RPBE and ωB97M-V are such single points on r²SCAN+rVV10's structures, and not those methods' own minima or saddles. RPBE has no dispersion term, so can put a state that dispersion binds, as it does a large adsorbed molecule, far too high.", "search": "The radical was set down by rule at the 2 most open sites, and the path was sought in DFT from there, with no wider search. Another path, or another reaction altogether, may exist.", "zero_point_terms": "They are harmonic, from the vibrations of 6 atoms at and around the reacting bonds, with all the others held. Each is for r²SCAN+rVV10's own states, and needn't suit a method whose value is between others.", "warnings": "The optimiser's points go through the program's interface for dynamics, which can warn of a trajectory's energy whenever the search jumps to an unrelated structure. A real change of electronic state at a given structure shows against its single point, and is then listed as a doubt."}, "known_errors": ["This sort of step hasn't been checked against measurements. Where 17 of our saddles' energies from the gas were set against experiments, mostly for small molecules on silicon and metals, r²SCAN+rVV10 was off by 0.38 eV on average (70% of their mean size), and too low in 16. On the same structures the error was 0.30 eV (55%) in rev-vdW-DF2, 0.28 eV (51%) in RPBE.", "On our structures, mostly of non-metals, VASP's single points repeated 133 of r²SCAN+rVV10's barriers to 0.008 eV on average (1% of their mean size), and 159 reaction energies to 0.012 eV (1%). A finer k-mesh moved such values by under 0.01 eV on average (under 1%), and by 0.17 eV at most.", "Energies are electronic ones, extrapolated to no smearing, with no zero-point, thermal or entropy terms and no spin–orbit coupling. They hold for this slab and coverage, and the slab's size wasn't varied for this case."], "reacting_bonds": {"site_and_mechanism": "from a CH₃ bonded to one N", "bonds_to_form": ["H140–H139"], "bonds_to_break": ["C133–H139"]}, "outcome": "No barrier was found along this path. DFT followed it downhill to the reacted state. It starts 0.12 eV below the reactants apart, with the gas's nearest atom 1.3 Å from one of the surface's. That took a rough scan of the bonds' lengths out of a shallow minimum, which rose by no more than 0.01 eV. The path's largest rise is from the path's end to the products apart.", "values": [{"quantity": "barrier from the path's start to its end", "definition": "No saddle was found, in r²SCAN+rVV10. The other methods didn't test that.", "eV": {"r²SCAN+rVV10": 0.0}}, {"quantity": "largest rise", "definition": "Each method's own largest rise from one state to a later one, between the reactants and the products, among the states that it calculated. In r²SCAN+rVV10 it's from the path's end to the products apart.", "eV": {"r²SCAN+rVV10": 0.03, "HSE06-D3(BJ)": 0.05, "rev-vdW-DF2": 0.03, "RPBE": 0.0, "ωB97M-V": 0.18}, "agreement": "The slab's 4 methods with dispersion span 0.15 eV.", "zero_point_term_to_add_eV": {"r²SCAN+rVV10": -0.06}}, {"quantity": "adsorption energy", "definition": "The energy of the path's start less that of the reactants apart. It's negative where the gas binds, before it reacts. That state is only where the aimed path led, and no other place was searched.", "eV": {"r²SCAN+rVV10": -0.12, "HSE06-D3(BJ)": 0.05, "rev-vdW-DF2": -0.18, "RPBE": 0.0, "ωB97M-V": 0.18}, "agreement": "The slab's 4 methods with dispersion disagree on the sign, and span 0.36 eV, or 300% of r²SCAN+rVV10's value.", "zero_point_term_to_add_eV": {"r²SCAN+rVV10": 0.0}}, {"quantity": "reaction energy", "definition": "The energy of the products apart less that of the reactants apart. It's negative where the step releases energy. The surface after was relaxed from this path's end, and may not be in its lowest form.", "eV": {"r²SCAN+rVV10": -0.67, "HSE06-D3(BJ)": -0.49, "rev-vdW-DF2": -0.76, "RPBE": -0.7, "ωB97M-V": -0.53}, "agreement": "The slab's 4 methods with dispersion agree on the sign, and span 0.27 eV, or 40% of r²SCAN+rVV10's value. RPBE, without dispersion, has the same sign as r²SCAN+rVV10.", "zero_point_term_to_add_eV": {"r²SCAN+rVV10": -0.1}}, {"quantity": "reaction energy before anything leaves", "definition": "The energy of the path's end less that of the reactants apart.", "eV": {"r²SCAN+rVV10": -0.7, "HSE06-D3(BJ)": -0.54, "rev-vdW-DF2": -0.79, "RPBE": -0.7, "ωB97M-V": -0.57}, "agreement": "The slab's 4 methods with dispersion agree on the sign, and span 0.25 eV, or 36% of r²SCAN+rVV10's value. RPBE, without dispersion, has the same sign as r²SCAN+rVV10.", "zero_point_term_to_add_eV": {"r²SCAN+rVV10": -0.04}}, {"quantity": "desorption energy of what leaves", "definition": "The energy of the products apart less that of the path's end. It includes the surface's relaxation afterwards, and no barrier to it was searched for.", "eV": {"r²SCAN+rVV10": 0.03, "HSE06-D3(BJ)": 0.05, "rev-vdW-DF2": 0.03, "RPBE": 0.0, "ωB97M-V": 0.04}, "agreement": "The slab's 4 methods with dispersion agree on the sign, and span 0.02 eV.", "zero_point_term_to_add_eV": {"r²SCAN+rVV10": -0.06}}], "notes": ["A separate search over sites and conformers found no product of this equation alone that lies more than 0.05 eV below this path's."], "states": {"about": "All of these are r²SCAN+rVV10's, unless a key names another method. An atom's number is its place in the cell, and a bonded neighbour is any atom within about 1.3 times the sum of the covalent radii, which at a saddle can be a mere contact. Energies count from the surface before the step, with any arriving gas far away. Stiff vibrations are the harmonic ones above 1300 cm⁻¹, of the atoms around the reacting bonds alone. Atoms' moments are Hirshfeld's. A slab's gap and edges are those of the whole thin slab at its k-points, surface states and underside included, so they aren't the material's own. Where a molecule has no bound empty level, its LUMO is a state of its box. The dipole is the whole cell's, and is positive where its positive end is on top.", "in_order": [{"state": "the surface before the step", "is": "a minimum", "lengths_Å": {"C133–H139": 1.1}, "stiff_vibrations_per_cm": [1450, 1468, 1509, 2920, 2990, 3056], "bonded_neighbours_Å": {"C133": "H137 1.09, H138 1.10, H139 1.10, N132 1.45", "H139": "C133 1.10"}, "bader_charges_e": {"C133": 0.41, "H139": -0.03}, "gap_eV": {"r²SCAN+rVV10": 3.51, "HSE06-D3(BJ)": 4.59}, "band_edges_from_the_vacuum_eV": {"r²SCAN+rVV10": {"highest_filled": -5.1, "lowest_empty": -1.59}, "HSE06-D3(BJ)": {"highest_filled": -5.77, "lowest_empty": -1.18}}, "dipole_e_Å": 0.83}, {"state": "the arriving gas", "is": "an atom of H", "bonded_neighbours_Å": {"H140": "none"}, "bader_charges_e": {"H140": 0.0}, "moments_muB": {"molecule": 1.0, "H140": 1.0}}, {"state": "the path's start", "is": "a minimum", "energy_eV": -0.12, "lengths_Å": {"H140–H139": 1.31, "C133–H139": 1.17}, "stiff_vibrations_per_cm": [1395, 1433, 1463, 1986, 2995, 3070], "bonded_neighbours_Å": {"C133": "H137 1.09, H138 1.10, H139 1.17, N132 1.42", "H139": "C133 1.17", "H140": "none"}, "bader_charges_e": {"C133": 0.38, "H139": 0.04, "H140": -0.11}, "moments_muB": {"cell": 1.0, "H140": 0.63, "C133": 0.14}, "gap_eV": {"r²SCAN+rVV10": 2.26, "HSE06-D3(BJ)": 3.04}, "dipole_e_Å": 0.55}, {"state": "the path's end", "is": "a minimum", "energy_eV": -0.7, "lengths_Å": {"H140–H139": 0.74, "C133–H139": 3.02}, "stiff_vibrations_per_cm": [1480, 3115, 3230, 4367], "bonded_neighbours_Å": {"C133": "H138 1.08, H137 1.08, N132 1.38", "H139": "H140 0.74", "H140": "H139 0.74"}, "bader_charges_e": {"C133": 0.34, "H139": 0.01, "H140": -0.02}, "moments_muB": {"cell": 1.0, "C133": 0.55, "N132": 0.21}, "gap_eV": {"r²SCAN+rVV10": 1.49, "HSE06-D3(BJ)": 2.42}, "dipole_e_Å": 0.58}, {"state": "the surface after the step", "is": "a minimum", "stiff_vibrations_per_cm": [1481, 3119, 3235], "bonded_neighbours_Å": {"C133": "H138 1.08, H137 1.08, N132 1.38"}, "bader_charges_e": {"C133": 0.34}, "moments_muB": {"cell": 1.0, "C133": 0.57, "N132": 0.21}, "gap_eV": {"r²SCAN+rVV10": 1.46, "HSE06-D3(BJ)": 2.38}, "band_edges_from_the_vacuum_eV": {"r²SCAN+rVV10": {"highest_filled": -3.35, "lowest_empty": -1.89}, "HSE06-D3(BJ)": {"highest_filled": -3.86, "lowest_empty": -1.48}}, "dipole_e_Å": 0.61}, {"state": "the leaving gas", "is": "a molecule of H₂", "lengths_Å": {"H140–H139": 0.74}, "stiff_vibrations_per_cm": [4428], "bonded_neighbours_Å": {"H139": "H140 0.74", "H140": "H139 0.74"}, "bader_charges_e": {"H139": 0.0, "H140": 0.0}, "homo_lumo_gap_eV": {"r²SCAN+rVV10": 10.91, "HSE06-D3(BJ)": 11.49}}]}, "structures": {"about": "Positions in Å of the reacting groups and the atoms that hold them, with the vacuum along +z. The slab is periodic in its plane, so two bonded atoms may be printed a cell apart. The minima and saddles are r²SCAN+rVV10's.", "the path's start": "N132 -0.08 10.77 16.42; C133 -0.16 10.39 17.79; H137 0.78 9.97 18.16; H138 -0.97 9.68 17.96; H139 -0.41 11.29 18.49; H140 -0.69 12.27 19.32", "the path's end": "N132 -0.03 10.80 16.49; C133 -0.02 10.48 17.83; H137 0.89 10.08 18.26; H138 -0.97 10.27 18.32; H139 -0.69 12.79 19.64; H140 -0.92 13.36 20.07"}, "run_times": ["search for the lowest product with the learned potential PET-MAD and D3(BJ), 2 runs (140 to 149 atoms): 521 to 1,039 s each on 16 vCPUs (AMD EPYC).", "first guesses at the step's saddles with the learned potential PET-MAD and D3(BJ) (149 atoms): 558 s on 16 vCPUs (AMD EPYC).", "relaxations with a learned potential, and not DFT (139 atoms): 41 s on one shared H100.", "checks of the proposed structures with the learned potential PET-MAD and D3(BJ) (149 atoms): 77 s on 8 vCPUs (Intel Xeon).", "r²SCAN+rVV10 relaxation in our DFT code, with the learned potential PET-MAD choosing the steps, 11 runs (112 to 139 atoms): 32 to 936 s each on 16 vCPUs (AMD EPYC, AMD EPYC 9755, Intel Xeon, Intel Xeon Platinum 8259CL).", "r²SCAN+rVV10 single point in our DFT code, with a search for lower electronic states, 13 runs (112 to 140 atoms): 43 to 281 s each on 16 vCPUs (AMD EPYC, Intel Xeon).", "r²SCAN+rVV10 relaxation of a molecule in our DFT code, with the learned potential PET-MAD choosing the steps (37 atoms): 37 s on 16 vCPUs (AMD EPYC).", "r²SCAN+rVV10 single point of a molecule in our DFT code, with a search for lower electronic states (37 atoms): 30 s on 16 vCPUs (AMD EPYC).", "r²SCAN+rVV10 relaxation of a molecule in our DFT code, with the learned potential PET-MAD choosing the steps, 2 runs (1 to 2 atoms): 27 to 32 s each on 8 vCPUs (AMD EPYC, AMD EPYC 9755).", "r²SCAN+rVV10 single point of a molecule in our DFT code, with a search for lower electronic states, 2 runs (1 to 2 atoms): 27 to 43 s each on 8 vCPUs (AMD EPYC, AMD EPYC 9755).", "r²SCAN+rVV10 search for saddles and their ends in our DFT code, with the learned potential PET-MAD choosing the steps (140 atoms): 2,948 s on 16 vCPUs (AMD EPYC).", "rev-vdW-DF2 single point of a molecule in our DFT code, with a search for lower electronic states, 2 runs (1 to 2 atoms): 16 to 17 s each on 8 vCPUs (AMD EPYC, Intel Xeon).", "RPBE single point of a molecule in our DFT code, with a search for lower electronic states, 2 runs (1 to 2 atoms): 9 to 10 s each on 8 vCPUs (AMD EPYC, Intel Xeon).", "HSE06-D3(BJ) single point of a molecule in our DFT code, with a search for lower electronic states, 2 runs (1 to 2 atoms): 9 to 15 s each on 8 vCPUs (AMD EPYC, Intel Xeon).", "ωB97M-V single point of a molecule in our DFT code, with a search for lower electronic states, 2 runs (1 to 2 atoms): 31 to 53 s each on 8 vCPUs (AMD EPYC, Intel Xeon).", "rev-vdW-DF2 single point in our DFT code, with a search for lower electronic states (139 atoms): 67 s on 16 vCPUs (Intel Xeon).", "RPBE single point in our DFT code, with a search for lower electronic states (139 atoms): 34 s on 16 vCPUs (AMD EPYC).", "HSE06-D3(BJ) single point in our DFT code, with a search for lower electronic states (139 atoms): 224 s on 16 vCPUs (AMD EPYC).", "ωB97M-V single point in our DFT code, with a search for lower electronic states (139 atoms): 1,067 s on 16 vCPUs (Intel Xeon).", "rev-vdW-DF2 single points on 3 structures in our DFT code, with a search for lower electronic states (140 atoms): 497 s on 16 vCPUs (Intel Xeon).", "RPBE single points on 3 structures in our DFT code, with a search for lower electronic states (140 atoms): 367 s on 16 vCPUs (Intel Xeon).", "HSE06-D3(BJ) single points on 3 structures in our DFT code, with a search for lower electronic states (140 atoms): 642 s on 16 vCPUs (AMD EPYC).", "ωB97M-V single points on 3 structures in our DFT code, with a search for lower electronic states (140 atoms): 5,149 s on 16 vCPUs (AMD EPYC 9755).", "r²SCAN+rVV10 force constants by finite differences in our DFT code, 4 runs (138 to 140 atoms): 280 to 1,708 s each on 16 vCPUs (AMD EPYC, Intel Xeon).", "r²SCAN+rVV10 force constants by finite differences in our DFT code, 2 runs (1 to 2 atoms): 34 to 71 s each on 8 vCPUs (AMD EPYC, Intel Xeon)."]}